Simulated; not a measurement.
{"formula": "Pb4Zr3TiO12", "space_group": "Pm", "property": "surface energy and band edges", "of": {"face": "(0 1 1)", "terminations": ["half a plane of O, with O at 0.20 Å and Pb at 0.42 Å beneath it as cut", "half a plane of O, with O at 0.41 Å and Zr at 0.62 Å beneath it as cut"]}, "method": {"name": "r²SCAN on a slab", "program": "dft"}, "notes": ["The cut leaves half of one plane on each side, and a face that ends in a whole plane can have very different values.", "The slab's two sides differ, so its energy and stress are their means, and any pair of numbers is in the order of the terminations.", "The slab is bare and stoichiometric. A learned potential (PET-OMat) chose its cut.", "The values leave out spin–orbit coupling.", "The remaining notes are on the crystal's structure and ground state.", "In a wide-gap oxide of Ti, V, Nb, Ta, Mo or W, the gap in r²SCAN is typically 0 to 15% below the measured edge of absorption, by our tests.", "With spin–orbit coupling a gap in r²SCAN is usually too narrow, so it needn't be nearer the real one than the gap without."], "caution": "Some of these results are doubtful; see the notes after them.", "structure": {"cell": {"a": 4.212, "b": 11.591, "c": 5.823, "beta": 91.01}, "sites": [["Pb", "1a", 0, 0, 0], ["Pb", "1b", -0.0028, 0.5, -0.0048], ["Pb", "2c", 0.9923, 0.2619, 0.4875], ["Zr", "1a", 0.5539, 0, 0.4537], ["Zr", "2c", 0.552, 0.2543, 0.9497], ["Ti", "1b", 0.532, 0.5, 0.451], ["O", "1a", 0.0767, 0, 0.4091], ["O", "1b", 0.1089, 0.5, 0.4264], ["O", "2c", 0.0753, 0.2604, 0.916], ["O", "2c", 0.6038, 0.1205, 0.1707], ["O", "2c", 0.6057, 0.3793, 0.6688], ["O", "2c", 0.6053, 0.1352, 0.6739], ["O", "2c", 0.6121, 0.3836, 0.1927]], "relaxed_in": "r²SCAN", "starting_structure": "a calculated one from the Materials Project", "slab": {"atoms": 120, "thickness_A": 15.6, "surface_cell": {"a": 8.42, "b": 12.97, "gamma": 90.5}}}, "values": {"mean_surface_energy_J_per_m2": null, "ionisation_energy_eV": null, "electron_affinity_eV": null}, "ground_state": {"method": "r²SCAN", "program": "dft", "energy_above_hull_meV_per_atom": 31, "magnetic_order": "none"}, "notes_on_the_results": {"notes": ["As cut, the slab has an electric field inside, from a polar cut or from charge that passes between its sides, and it wasn't relaxed. Another termination of this face needn't have one. Such a field tilts a slab's levels, and makes its energy depend on its thickness. So its figures are unreliable, and none is given as a value.", "The cut breaks 7.3 Pb–O (2.42 to 2.72 Å), 6.4 Zr–O (2.03 to 2.20 Å) and 0.9 Ti–O (2.05 Å) bonds per nm², besides 5.5 Pb–O (2.83 to 2.95 Å) contacts, for the two new faces together."], "on_the_method": {"known_error": "None applies, since it gives no value."}}, "run_times": {"this_property": ["The learned potential PET-OMat, first guess at the structure, which DFT may not use (20 atoms): 15 s on 4 vCPUs (AMD EPYC).", "The learned potential PET-OMat, screening and relaxations of candidate slabs, 5 runs (at most 128 atoms): from 1.7 min (1 face) to 12 min (14 faces) on 16 vCPUs, summing to 22 min.", "r²SCAN single point, 25 runs: from 14 s (40 atoms, 6 k-points, cell with vacuum) to 11 min (120 atoms, 35 k-points, cell with vacuum) on 16 vCPUs (AMD EPYC), summing to 65 min.", "r²SCAN single point (200 atoms, 28 k-points, cell with vacuum): 11 min on 32 vCPUs (AMD EPYC).", "r²SCAN single point, 3 runs (20 atoms): from 17 s (50 k-points) to 26 s (48 k-points) on 4 vCPUs, summing to 61 s.", "r²SCAN relaxation in a fixed cell, 2 runs (6 k-points, cell with vacuum): 49 s (40 atoms, 11 steps) and 90 s (80 atoms, 9 steps) on 16 vCPUs (AMD EPYC).", "r²SCAN single point with band energies (80 atoms, 12 k-points, bands at 29 k-points, cell with vacuum): 2.3 min on 16 vCPUs (AMD EPYC).", "r²SCAN single point with band energies, 2 runs (20 atoms, bands at 1 k-point): 17 s (20 k-points) and 17 s (24 k-points) on 4 vCPUs (AMD EPYC).", "HSE06 single point with band energies (20 atoms, 20 k-points, bands at 5 k-points): 45 s on 16 vCPUs (AMD EPYC).", "HSE06 single point (40 atoms, 6 k-points, cell with vacuum): 18 min on 16 vCPUs (AMD EPYC).", "Together these used 35 vCPU-hours.", "These runs were for 9 cuts of its faces together."]}}